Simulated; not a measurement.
{"formula": "Sr2CoB10", "space_group": "Pbam", "property": "electric field gradients and quadrupole couplings", "method": {"name": "r²SCAN", "program": "dft", "known_error": "In our tests on 74 crystals, none a known magnet or with a U, 83 quadrupole couplings lay typically 10% from the measured ones, but small ones can be far off, and in four salts with nearly degenerate d orbitals Fe's Mössbauer splittings were mostly 1.6 to 3 times too large."}, "notes": ["The gradients are for atoms at rest. Vzz is the tensor's principal value of largest size. A coupling is the size of eQVzz/h, for the isotope's tabulated quadrupole moment Q (Stone, IAEA, INDC(NDS)-0833, 2021). A site's number counts its element's sites in the structure's order.", "The gradients are those of the magnetic state, whose order, uneven filling of the orbitals or slight distortion can give a site a gradient or an asymmetry that the structure's symmetry forbids. Where it makes a site's atoms differ, the largest is given. An NQR line leaves out the hyperfine field of that order, which would split it.", "The remaining notes are on the crystal's structure and ground state.", "r²SCAN puts the magnetic metals Cr, Fe and Co too low in energy beside many of their compounds, so one that has been made can seem unstable, most of all where that element is among its competing phases.", "r²SCAN can give a metal moments that are too large, or that the real one lacks, and can choose the wrong order."], "caution": "Some of these results are doubtful; see the notes after them.", "values": {"sites": {"Sr": {"Vzz_1e21_V_per_m2": 3.4, "asymmetry": 0.57, "isotope": "87Sr", "quadrupole_coupling_size_MHz": 25.1, "highest_NQR_line_MHz": 4.07}, "Co": {"Vzz_1e21_V_per_m2": -10.9, "asymmetry": 0.24, "isotope": "59Co", "quadrupole_coupling_size_MHz": 110, "highest_NQR_line_MHz": 23.5}, "B1": {"Vzz_1e21_V_per_m2": -1.1, "asymmetry": 0.36, "Vzz_axis": "towards a neighbouring B", "isotope": "11B", "quadrupole_coupling_size_MHz": 1.08, "highest_NQR_line_MHz": 0.554}, "B2": {"Vzz_1e21_V_per_m2": -1.05, "asymmetry": 0.02, "Vzz_axis": "towards a neighbouring B", "isotope": "11B", "quadrupole_coupling_size_MHz": 1.03, "highest_NQR_line_MHz": 0.515}, "B3": {"Vzz_1e21_V_per_m2": -1.06, "asymmetry": 0.11, "Vzz_axis": "towards a neighbouring B", "isotope": "11B", "quadrupole_coupling_size_MHz": 1.04, "highest_NQR_line_MHz": 0.519}, "B4": {"Vzz_1e21_V_per_m2": -0.98, "asymmetry": 0.1, "Vzz_axis": "along c (towards a neighbouring B)", "isotope": "11B", "quadrupole_coupling_size_MHz": 0.961, "highest_NQR_line_MHz": 0.481}}}, "structure": {"cell": {"a": 5.692, "b": 11.311, "c": 4.253}, "sites": [["Sr", "4g", 0.1884, 0.3623, 0], ["Co", "2b", 0, 0, 0.5], ["B", "4h", 0.0283, 0.1858, 0.5], ["B", "4h", 0.1302, 0.5416, 0.5], ["B", "4h", 0.1659, 0.697, 0.5], ["B", "8i", 0.1951, 0.1116, 0.2045]], "relaxed_in": "r²SCAN", "starting_structure": "a calculated one from the Alexandria database"}, "ground_state": {"method": "r²SCAN", "program": "dft", "energy_above_hull_meV_per_atom": 64, "magnetic_order": "antiferromagnetic"}, "notes_on_the_results": {"notes": ["By Löwdin's projections, B1's p orbital along the axis of Vzz holds 0.91 electrons, and the two across it 0.81 each on average; B2's p orbital along the axis of Vzz holds 0.89 electrons, and the two across it 0.80 each on average; B3's p orbital along the axis of Vzz holds 0.91 electrons, and the two across it 0.76 each on average. These counts move charge from anions to cations, so they compare only between sites with like neighbours, and to about 0.03 electron. In our tests an imbalance of under 0.2 electron followed the gradient poorly.", "At Sr and Co, a coarser mesh of k-points may change the gradient by up to a quarter, or by 0.04 × 10²¹ V/m² where it is small."]}, "run_times": {"this_property": ["r²SCAN single point with electric field gradients, 2 runs (52 atoms, spin-polarised): 56 s (96 k-points) and 81 s (192 k-points) on 16 vCPUs (AMD EPYC).", "r²SCAN single point (52 atoms, 144 k-points, spin-polarised): 80 s on 16 vCPUs (AMD EPYC).", "Together these used 58 vCPU-minutes."]}}